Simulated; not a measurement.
{"series": "CH3CH2I* → CH2CH2I* + H* on Ir(111)", "what_changes": "the layer that covers the face", "about": "These values are gathered from the members' own records, and the series may have further members that aren't given here. A pair of members is compared in the methods that have both. The methods disagree on it if two put it in opposite orders, each by more than any stated margin, and it's otherwise too close to tell if one is within that margin. Signs are counted likewise. A percentage is null where the mean size is within the margin. Agreement between methods doesn't show that they're right.", "quantities": [{"quantity": "the top above the free molecule, in eV", "methods_and_checks": ["Plane-wave PAW DFT. rev-vdW-DF2 made the structures and vibrations, from starts that learned potentials proposed, and r²SCAN+rVV10, optB88-vdW and RPBE are single points on those structures. optB88-vdW is close kin to rev-vdW-DF2, so their agreement shows little. RPBE has no dispersion, so it binds large fragments too weakly, to the slab and to each other. A star marks what is adsorbed. Energies are electronic, with no zero-point energy unless they say so. PET-MAD ran with D3 dispersion. A covered cell keeps its whole layer, and no barrier to getting through that is counted. Against 15 barriers of small molecules on Ru, Rh, Ir and NiAl, derived from measurements (three are those of functionals that match molecular beams, one of them RPBE), the mean absolute error was 0.41 eV (46% of the mean size) in rev-vdW-DF2, 0.50 (55%) in r²SCAN+rVV10, 0.35 (39%) in optB88-vdW and 0.16 (18%) in RPBE. On average rev-vdW-DF2 put the 7 from the gas 0.56 eV (77%) too low, the 5 splittings on the surface 0.29 eV (31%) too low and the 3 recombinations 0.28 eV (22%) too high. In rev-vdW-DF2, 29 differences between them of over 0.2 eV (0.87 on average) were 58% off, and 86% had the right sign. So rev-vdW-DF2 missed our pass mark (0.2 eV and 25%, with differences under 50% off and 85% right in sign). RPBE met it. Trends between faces are barely tested. No measured case had a halogen, a precursor or a large ligand, or was on Mo or a silicide. That check is of clean faces. Among spectators only two values were checked, water's binding among O on Ru and CO's barrier to burning among O on Rh (with 0.44 of a layer, against the measured 0.5), and the mean absolute error was 0.18 eV (20% of the mean size) in rev-vdW-DF2, 0.33 (37%) in r²SCAN+rVV10, 0.18 (21%) in optB88-vdW and 0.27 (30%) in RPBE. These are too few for a pass."], "members": [{"member": "none", "rev-vdW-DF2": -0.96, "r²SCAN+rVV10": -1.19, "optB88-vdW": -0.9, "RPBE": 0.14}, {"member": "(Cp)*, 3 in the cell, or 1.9 a nm² (Cp is cyclopentadienyl, C5H5)", "note": "Its own record lists doubts. ", "rev-vdW-DF2": -0.66, "r²SCAN+rVV10": -0.86, "optB88-vdW": -0.65, "RPBE": 0.61}, {"member": "(EtCp)*, 3 in the cell, or 1.9 a nm² (EtCp is ethylcyclopentadienyl, C7H9)", "note": "Its own record lists doubts.", "rev-vdW-DF2": -0.63, "r²SCAN+rVV10": -0.79, "optB88-vdW": -0.65, "RPBE": 0.4}, {"member": "(MeCp)*, 3 in the cell, or 1.9 a nm² (MeCp is methylcyclopentadienyl, C6H7)", "note": "Its own record lists doubts.", "rev-vdW-DF2": -0.56, "r²SCAN+rVV10": -0.77, "optB88-vdW": -0.57, "RPBE": 0.85}, {"member": "hfac*, 3 in the cell, or 1.9 a nm² (hfac is hexafluoroacetylacetonate, C5HO2F6)", "note": "Its own record lists doubts.", "rev-vdW-DF2": -0.47, "r²SCAN+rVV10": -0.77, "optB88-vdW": -0.47, "RPBE": 1.27}, {"member": "Me-amd*, 4 in the cell, or 2.5 a nm² (Me-amd is N,N'-dimethylacetamidinate, C4H9N2)", "rev-vdW-DF2": 0.06, "r²SCAN+rVV10": -0.11, "optB88-vdW": 0.0, "RPBE": 1.4}, {"member": "CH2CHCH2*, 3 in the cell, or 2.9 a nm²", "note": "Its own record lists doubts. ", "rev-vdW-DF2": -0.48, "r²SCAN+rVV10": -0.62, "optB88-vdW": -0.36, "RPBE": 1.33}, {"member": "PF3*, 3 in the cell, or 2.9 a nm²", "note": "Its own record lists doubts.", "rev-vdW-DF2": -0.18, "r²SCAN+rVV10": -0.46, "optB88-vdW": -0.13, "RPBE": 1.44}, {"member": "acac*, 5 in the cell, or 3.1 a nm² (acac is acetylacetonate, C5H7O2)", "note": "Its own record lists doubts. ", "r²SCAN+rVV10": 0.8, "optB88-vdW": 1.0, "RPBE": 2.55}, {"member": "I*, 5 in the cell, or 4.8 a nm²", "note": "Its own record lists doubts. ", "rev-vdW-DF2": 0.36, "r²SCAN+rVV10": 0.17, "optB88-vdW": 0.34, "RPBE": 1.94}, {"member": "CO*, 8 in the cell, or 7.8 a nm²", "note": "Its own record lists doubts. ", "rev-vdW-DF2": 0.86, "r²SCAN+rVV10": 0.52, "optB88-vdW": 1.0, "RPBE": 3.01}, {"member": "Cl*, 8 in the cell, or 7.8 a nm²", "note": "Its own record lists doubts. ", "rev-vdW-DF2": 0.8, "r²SCAN+rVV10": 0.69, "optB88-vdW": 0.76, "RPBE": 2.12}, {"member": "F*, 12 in the cell, or 11.6 a nm²", "note": "Its own record lists doubts.", "rev-vdW-DF2": -1.41, "r²SCAN+rVV10": -1.79, "optB88-vdW": -1.39, "RPBE": 0.42}]}]}